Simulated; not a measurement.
{"formula": "Mn4Ni15Si", "space_group": "P4/mmm", "property": "Bader charges", "method": {"name": "r²SCAN, with Bader's analysis of the density", "program": "our DFT code", "known_error": "In our tests on over 100 crystals, our DFT code's and VASP's mean charges of an element differed by 0.01 e in the median, and by about 0.3 e at most, in perchlorates, where our DFT code's match a calculation with all the electrons."}, "notes": ["Sites are numbered by element in the order of the structure's list, and are given only where an element's atoms differ by 0.05 e or more.", "A Bader charge is not an oxidation state: in a salt it's usually smaller, and in an alloy it also counts how the atoms share the space.", "Our own script averages the atoms' charges, and gives any maximum of the density on a bond between two like atoms of a non-metal or metalloid to those atoms.", "Electrons between the atoms, as in an electride, count as an atom's unless the density has a maximum there.", "The remaining notes are on the crystal's structure and ground state.", "r²SCAN can give a metal moments that are too large, or that the real one lacks, and can choose the wrong order."], "values": {"mean_charges_e": {"Mn": 0.68, "Ni": -0.21, "Si": 0.42}, "charges_of_unlike_sites_e": {"Ni1": -0.11, "Ni2": -0.23, "Ni3": -0.22, "Ni4": -0.23, "Ni5": -0.2, "Ni6": -0.22}, "mean_basin_volumes_Å3": {"Mn": 10.0, "Ni": 11.3, "Si": 10.8}}, "structure": {"cell": {"a": 3.54, "c": 17.586}, "sites": [["Mn", "2g", 0, 0, 0.1972], ["Mn", "2g", 0, 0, 0.3989], ["Ni", "1c", 0.5, 0.5, 0], ["Ni", "2e", 0, 0.5, 0.5], ["Ni", "2h", 0.5, 0.5, 0.1957], ["Ni", "2h", 0.5, 0.5, 0.3988], ["Ni", "4i", 0, 0.5, 0.0947], ["Ni", "4i", 0, 0.5, 0.2976], ["Si", "1a", 0, 0, 0]], "relaxed_in": "r²SCAN", "starting_structure": "a calculated one from the Alexandria database"}, "ground_state": {"method": "r²SCAN", "program": "our DFT code", "energy_above_hull_meV_per_atom": 3, "magnetic_order": "ferromagnetic"}, "run_times": {"this_property": ["Our DFT code, r²SCAN single point with Bader charges (20 atoms, 968 k-points, spin-polarised): 3.7 min on 16 vCPUs (Intel Xeon)."]}}